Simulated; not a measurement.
{"material": "CuSe₂ on 6H-SiC(0001)", "family": "contacts to silicon carbide", "design": {"semiconductor": "6H-SiC", "face": "(0001)", "contact": "CuSe2"}, "name": "CuSe₂ on 6H-SiC(0001)", "semiconductor": "6H-SiC", "semiconductor_face": "(0001)", "contact": "CuSe2", "contact_structure": "relaxed from COD 4105298", "contact_space_group": "Pnnm", "spin": "none, so any magnetic order is left out", "terminating_element": null, "segregated_element": null, "method": "Periodic cells of alternating semiconductor and contact, each with two interfaces and its own orientation of the contact, which takes the strain. The learned potential PET-MAD chose each cell's endings and arrangement. Our DFT code then relaxed all but the semiconductor's middle in r²SCAN (PAW, 480 eV). A barrier joins r²SCAN's Fermi level to the bulk's HSE06 band edges through the electrostatic potential in that middle, with spin–orbit coupling in the valence edge. It is the named face's, and the interface energy is the mean of that face's and the opposite one's. The interface energy is against the bulk semiconductor and the strained contact, whose strain energy is the learned potential's, at the chemical potentials given, which are in the middle of any range that is left free, and against the pure element for any added atoms. That with no reservoir has each cell at the potentials that favour it least, of those that the two crystals allow. A relaxation has settled once its forces are under 0.12 eV/Å and the next step promises under 0.03 eV, or once they are under 0.35 eV/Å and two steps have gained under 0.03 eV.", "check_against_measurements": {"summary": "This method failed its comparison with measurements on such contacts. Against 8 published barriers of cleanly laid or reacted contacts on bare 6H-SiC, it was 0.39 eV off (root mean square), and 0.18 eV too high on average. Seven more, on oxygen-covered 3C-SiC, were 0.71 eV too low. Over all 15, the difference between two contacts was 0.51 eV off, which is worse than the 0.41 eV of predicting none, and had the right sign in only 12 of 23 pairs that differ by 0.2 eV or more. Most compounds, and interface energies, are unchecked. The calculated gaps are 0.11 to 0.14 eV under the measured ones in Hara's thesis (Kyoto University). So these values are this method's, and aren't known to be a real contact's.", "properties": {}}, "notes": ["on this polar face the barrier is rough, as the potential's slope in the semiconductor's middle is followed in a straight line to the face", "every interface is clean and at 0 K; the search lets the outer 3 to 4 Å of each crystal mix, which for a reactive metal can take up most or all of the contact, as that may be only 11 Å thick", "the search is short and can miss the lowest arrangement, and the barriers have no image lowering or band bending", "the k-mesh is shifted to leave out the zone's centre, so states at a band's very edge aren't sampled; a negative barrier means that the Fermi level lies in the band, and its size is rough", "VASP supplied the band edges' small steps from the k-mesh to the true extrema, and the spin–orbit shift", "the search could add or remove outer atoms, so the element that meets the contact needn't be the one that usually ends this face"], "caution": "Some of these results are doubtful; see the notes after them.", "electron_barrier_eV": 0.53, "hole_barrier_eV": 2.38, "hse06_band_gap_eV": 2.91, "interface_energy_J_per_m2": 1.15, "interface_energy_with_no_reservoir_J_per_m2": 1.56, "values_are": "means over the cells", "cells_without_a_result": 0, "barrier_standard_error_eV": 0.7, "barrier_standard_error_is": "from these cells' scatter", "chemical_potentials_against_the_elements_eV": {"Si": -0.36, "C": -0.36, "Cu": -0.2, "Se": -0.1}, "cells": [{"contact_face": "(001)", "contact_strains_percent": [6.0, -0.6], "area_angstrom2": 32.8, "formula": "C32Cu7Se17Si36", "electron_barrier_eV": 1.23, "hole_barrier_eV": 1.68, "interface_energy_J_per_m2": 1.12, "rough_electron_barrier_at_the_opposite_face_eV": 2.32, "k_mesh": [6, 4, 1], "largest_force_eV_per_angstrom": 0.046, "relaxation_settled": true, "thickest_mixed_layer_angstrom": 0.0, "contact_atoms": 24, "contact_atoms_over_3.6_angstrom_from_the_semiconductors": 17, "structure_from_the_learned_potential": {"lattice_angstrom": [[0.0, 5.329, 0.0], [-6.153, 0.0, 0.0], [0.653, -1.331, 39.037]], "species": ["Cu", "Se", "Se", "Se", "Se", "Se", "Si", "Si", "Si", "C", "C", "C", "C", "Si", "Si", "Si", "Si", "C", "C", "C", "C", "Si", "Si", "Si", "Si", "C", "C", "C", "C", "Si", "Si", "Si", "Si", "C", "C", "C", "C", "Si", "Si", "Si", "Si", "C", "C", "C", "C", "Si", "Si", "Si", "Si", "C", "C", "C", "C", "Si", "Si", "Si", "Si", "C", "C", "C", "C", "Si", "Si", "Si", "Si", "C", "C", "C", "C", "Si", "Si", "Si", "Si", "Si", "Se", "Se", "Cu", "Se", "Se", "Cu", "Cu", "Se", "Se", "Se", "Se", "Cu", "Cu", "Se", "Se", "Se", "Se", "Cu"], "cartesian_positions_angstrom": [[-4.995, 1.817, -15.065], [-0.918, 2.773, -14.573], [-1.81, 0.595, -14.306], [-3.882, 0.748, -13.315], [-6.157, 4.643, -11.236], [-3.076, 3.384, -10.864], [-4.563, 4.915, -9.681], [-1.597, 4.909, -9.679], [-3.079, 1.398, -9.63], [-4.625, 4.449, -7.872], [-1.534, 4.449, -7.87], [-6.155, 1.754, -7.848], [-3.078, 1.764, -7.824], [-1.487, 2.633, -7.29], [-4.671, 2.633, -7.291], [-6.156, 0.058, -7.231], [-3.079, 5.316, -7.178], [-3.079, 5.326, -5.318], [-4.611, 2.672, -5.359], [-0.0, -0.012, -5.331], [-1.544, 2.674, -5.359], [-4.622, 4.43, -4.715], [-0.001, 1.781, -4.74], [-1.533, 4.432, -4.715], [-3.077, 1.793, -4.728], [-4.615, 4.441, -2.831], [0.0, 1.776, -2.831], [-1.538, 4.441, -2.831], [-3.077, 1.776, -2.831], [0.0, 3.553, -2.204], [-1.538, 0.888, -2.204], [-3.077, 3.553, -2.204], [-4.615, 0.888, -2.204], [0.0, 3.553, -0.317], [-1.538, 0.888, -0.317], [-3.077, 3.553, -0.317], [-4.615, 0.888, -0.317], [-3.077, 5.329, 0.314], [-4.615, 2.664, 0.314], [0.0, 0.0, 0.314], [-1.538, 2.664, 0.314], [-3.077, 5.329, 2.206], [-4.615, 2.664, 2.206], [0.0, 0.0, 2.206], [-1.538, 2.664, 2.206], [0.0, 3.553, 2.831], [-1.538, 0.888, 2.831], [-3.077, 3.553, 2.831], [-4.615, 0.888, 2.831], [-0.0, 3.554, 4.726], [-1.537, 0.887, 4.723], [-3.076, 3.552, 4.724], [-4.613, 0.89, 4.722], [-4.613, 4.444, 5.344], [0.0, 1.776, 5.345], [-1.541, 4.44, 5.352], [-3.073, 1.775, 5.347], [-4.615, 4.448, 7.235], [-6.154, 1.774, 7.237], [-3.071, 1.778, 7.242], [-1.546, 4.441, 7.254], [-4.613, 2.671, 7.844], [-0.001, 5.324, 7.863], [-1.532, 2.662, 7.873], [-3.086, 0.008, 7.882], [-4.613, 2.671, 9.72], [-0.005, 5.317, 9.765], [-1.514, 2.661, 9.792], [-3.09, 0.018, 9.809], [-6.113, 1.756, 10.356], [-1.542, 4.449, 10.388], [-3.075, 1.821, 10.406], [-4.621, 4.42, 10.424], [-3.513, 2.777, 12.533], [-5.732, 1.548, 12.646], [-1.684, 4.415, 12.658], [-4.865, 4.645, 12.728], [-3.155, 2.199, 14.793], [-4.831, 4.003, 15.098], [-0.917, 3.027, 15.492], [-4.131, 0.098, 17.078], [-1.746, 4.716, 17.01], [-0.207, 1.201, 16.948], [-4.802, 3.802, 18.868], [-3.33, 1.95, 18.731], [-0.997, 2.926, 18.816], [-4.04, 0.297, 20.652], [-1.699, 4.666, 20.75], [-0.257, 1.205, 20.652], [-4.795, 3.933, 22.433], [-3.298, 2.089, 22.515], [-0.966, 2.937, 22.54]]}, "structure_relaxed_in_r2scan": {"lattice_angstrom": [[0.0, 5.329, 0.0], [-6.153, 0.0, 0.0], [0.598, -1.341, 39.094]], "species": ["Cu", "Se", "Se", "Se", "Se", "Se", "Si", "Si", "Si", "C", "C", "C", "C", "Si", "Si", "Si", "Si", "C", "C", "C", "C", "Si", "Si", "Si", "Si", "C", "C", "C", "C", "Si", "Si", "Si", "Si", "C", "C", "C", "C", "Si", "Si", "Si", "Si", "C", "C", "C", "C", "Si", "Si", "Si", "Si", "C", "C", "C", "C", "Si", "Si", "Si", "Si", "C", "C", "C", "C", "Si", "Si", "Si", "Si", "C", "C", "C", "C", "Si", "Si", "Si", "Si", "Si", "Se", "Se", "Cu", "Se", "Se", "Cu", "Cu", "Se", "Se", "Se", "Se", "Cu", "Cu", "Se", "Se", "Se", "Se", "Cu"], "cartesian_positions_angstrom": [[-4.984, 1.814, -15.082], [-0.92, 2.804, -14.58], [-1.808, 0.622, -14.361], [-3.863, 0.724, -13.339], [-6.162, 4.629, -11.215], [-3.078, 3.355, -10.861], [-4.568, 4.911, -9.672], [-1.601, 4.905, -9.67], [-3.082, 1.386, -9.613], [-4.626, 4.451, -7.876], [-1.534, 4.452, -7.873], [-6.156, 1.755, -7.866], [-3.079, 1.769, -7.814], [-1.491, 2.641, -7.29], [-4.667, 2.641, -7.29], [-6.156, 0.057, -7.231], [-3.08, 5.324, -7.171], [-3.078, 5.327, -5.314], [-4.614, 2.675, -5.362], [-0.001, -0.008, -5.335], [-1.542, 2.674, -5.362], [-4.623, 4.432, -4.715], [-0.001, 1.782, -4.737], [-1.532, 4.431, -4.715], [-3.078, 1.795, -4.73], [-4.615, 4.441, -2.831], [0.0, 1.776, -2.831], [-1.538, 4.441, -2.831], [-3.077, 1.776, -2.831], [0.0, 3.553, -2.204], [-1.538, 0.888, -2.204], [-3.077, 3.553, -2.204], [-4.615, 0.888, -2.204], [0.0, 3.553, -0.317], [-1.538, 0.888, -0.317], [-3.077, 3.553, -0.317], [-4.615, 0.888, -0.317], [-3.077, 5.329, 0.314], [-4.615, 2.664, 0.314], [0.0, 0.0, 0.314], [-1.538, 2.664, 0.314], [-3.077, 5.329, 2.206], [-4.615, 2.664, 2.206], [0.0, 0.0, 2.206], [-1.538, 2.664, 2.206], [0.0, 3.553, 2.831], [-1.538, 0.888, 2.831], [-3.077, 3.553, 2.831], [-4.615, 0.888, 2.831], [-0.004, 3.555, 4.727], [-1.541, 0.888, 4.724], [-3.08, 3.553, 4.725], [-4.616, 0.891, 4.724], [-4.617, 4.446, 5.345], [-0.004, 1.778, 5.343], [-1.545, 4.442, 5.351], [-3.076, 1.778, 5.348], [-4.619, 4.45, 7.238], [-6.158, 1.778, 7.234], [-3.076, 1.781, 7.245], [-1.552, 4.444, 7.252], [-4.62, 2.673, 7.85], [-0.008, 5.33, 7.864], [-1.535, 2.667, 7.875], [-3.09, 0.012, 7.887], [-4.618, 2.68, 9.725], [-0.011, 5.332, 9.762], [-1.516, 2.674, 9.795], [-3.093, 0.021, 9.813], [-6.118, 1.765, 10.362], [-1.542, 4.461, 10.392], [-3.079, 1.821, 10.404], [-4.634, 4.434, 10.439], [-3.528, 2.774, 12.531], [-5.735, 1.523, 12.667], [-1.673, 4.426, 12.684], [-4.88, 4.618, 12.733], [-3.152, 2.162, 14.806], [-4.791, 3.977, 15.095], [-0.908, 3.024, 15.414], [-4.102, 0.142, 17.048], [-1.7, 4.712, 16.992], [-0.191, 1.225, 16.925], [-4.77, 3.813, 18.875], [-3.31, 1.946, 18.731], [-0.977, 2.937, 18.789], [-4.023, 0.279, 20.675], [-1.67, 4.642, 20.762], [-0.25, 1.21, 20.648], [-4.778, 3.926, 22.478], [-3.313, 2.059, 22.502], [-0.958, 2.903, 22.548]]}}, {"contact_face": "(100)", "contact_strains_percent": [-0.6, -5.8], "area_angstrom2": 65.6, "formula": "C72Cu16Se37Si80", "electron_barrier_eV": -0.17, "hole_barrier_eV": 3.08, "interface_energy_J_per_m2": 1.18, "rough_electron_barrier_at_the_opposite_face_eV": 0.59, "k_mesh": [4, 4, 1], "largest_force_eV_per_angstrom": 0.091, "relaxation_settled": true, "thickest_mixed_layer_angstrom": 0.1, "contact_atoms": 53, "contact_atoms_over_3.6_angstrom_from_the_semiconductors": 37, "structure_from_the_learned_potential": {"lattice_angstrom": [[6.153, 0.0, 0.0], [0.0, 10.658, 0.0], [-0.8, 2.647, 41.819]], "species": ["Cu", "Se", "Se", "Se", "Cu", "Cu", "Se", "Se", "Cu", "Se", "Se", "Se", "Se", "Si", "Si", "Si", "Si", "Si", "Si", "Si", "C", "C", "C", "C", "C", "C", "C", "C", "Si", "Si", "Si", "Si", "Si", "Si", "Si", "Si", "C", "C", "C", "C", "C", "C", "C", "C", "Si", "Si", "Si", "Si", "Si", "Si", "Si", "Si", "C", "C", "C", "C", "C", "C", "C", "C", "Si", "Si", "Si", "Si", "Si", "Si", "Si", "Si", "C", "C", "C", "C", "C", "C", "C", "C", "Si", "Si", "Si", "Si", "Si", "Si", "Si", "Si", "C", "C", "C", "C", "C", "C", "C", "C", "Si", "Si", "Si", "Si", "Si", "Si", "Si", "Si", "C", "C", "C", "C", "C", "C", "C", "C", "Si", "Si", "Si", "Si", "Si", "Si", "Si", "Si", "C", "C", "C", "C", "C", "C", "C", "C", "Si", "Si", "Si", "Si", "Si", "Si", "Si", "Si", "C", "C", "C", "C", "C", "C", "C", "C", "Si", "Si", "Si", "Si", "Si", "Si", "Si", "Si", "C", "C", "C", "C", "C", "C", "C", "C", "Si", "Si", "Si", "Si", "Si", "Si", "Si", "Si", "Se", "Se", "Se", "Se", "Se", "Se", "Se", "Si", "Se", "Cu", "Cu", "Se", "Se", "Se", "Se", "Se", "Cu", "Cu", "Cu", "Cu", "Se", "Se", "Se", "Se", "Se", "Se", "Cu", "Cu", "Cu", "Se", "Se", "Se", "Se", "Se", "Se", "Cu", "Cu", "Cu", "Se", "Se", "Se"], "cartesian_positions_angstrom": [[4.164, 9.871, -17.219], [2.205, 2.705, -17.274], [1.879, 9.839, -17.262], [2.042, 6.308, -17.129], [4.452, 6.33, -16.666], [4.584, 2.66, -16.76], [0.583, 2.426, -15.553], [0.368, 6.366, -15.434], [0.783, 0.042, -15.36], [5.35, 9.826, -13.737], [3.302, 6.803, -13.559], [2.512, 10.647, -13.555], [4.383, 3.007, -13.476], [5.197, 1.121, -12.348], [2.497, 8.637, -12.336], [5.13, 6.414, -12.219], [0.193, 8.41, -12.193], [2.517, 3.387, -12.149], [1.363, 1.355, -12.135], [0.73, 4.891, -11.82], [3.028, 8.85, -10.514], [4.655, 0.912, -10.505], [4.613, 6.232, -10.395], [0.069, 3.662, -10.358], [1.465, 6.1, -10.361], [6.151, 8.861, -10.374], [3.068, 3.542, -10.33], [1.553, 0.901, -10.332], [4.597, 9.757, -9.88], [3.022, 7.051, -9.852], [4.624, 4.453, -9.784], [0.021, 1.846, -9.772], [1.521, 9.774, -9.776], [3.111, 1.765, -9.764], [6.146, 7.077, -9.696], [1.58, 4.418, -9.561], [4.596, 9.77, -7.955], [3.058, 7.1, -7.926], [6.153, 1.795, -7.884], [1.538, 9.766, -7.892], [4.616, 4.449, -7.876], [3.1, 1.765, -7.874], [6.146, 7.1, -7.836], [1.554, 4.431, -7.742], [6.139, -0.002, -7.276], [4.595, 7.998, -7.269], [3.078, 10.65, -7.253], [1.537, 7.992, -7.242], [4.619, 2.674, -7.231], [3.096, 5.343, -7.209], [1.552, 2.64, -7.205], [6.145, 5.325, -7.198], [-0.008, -0.003, -5.372], [3.076, -0.005, -5.358], [1.542, 2.651, -5.328], [-0.004, 5.33, -5.323], [4.616, 2.667, -5.342], [3.085, 5.339, -5.328], [1.539, 7.993, -5.351], [4.606, 7.999, -5.366], [4.612, 9.768, -4.725], [1.535, 9.77, -4.727], [6.152, 1.77, -4.718], [4.616, 4.442, -4.706], [3.081, 1.769, -4.715], [1.542, 4.44, -4.715], [6.148, 7.111, -4.721], [3.077, 7.113, -4.714], [4.615, 9.77, -2.831], [1.538, 9.77, -2.831], [6.153, 1.776, -2.831], [4.615, 4.441, -2.831], [3.077, 1.776, -2.831], [1.538, 4.441, -2.831], [6.153, 7.105, -2.831], [3.077, 7.105, -2.831], [3.077, 8.882, -2.204], [6.153, 8.882, -2.204], [4.615, 0.888, -2.204], [3.077, 3.553, -2.204], [1.538, 0.888, -2.204], [6.153, 3.553, -2.204], [4.615, 6.217, -2.204], [1.538, 6.217, -2.204], [3.077, 8.882, -0.317], [6.153, 8.882, -0.317], [4.615, 0.888, -0.317], [3.077, 3.553, -0.317], [1.538, 0.888, -0.317], [6.153, 3.553, -0.317], [4.615, 6.217, -0.317], [1.538, 6.217, -0.317], [0.0, 0.0, 0.314], [3.077, 0.0, 0.314], [1.538, 2.664, 0.314], [0.0, 5.329, 0.314], [4.615, 2.664, 0.314], [3.077, 5.329, 0.314], [1.538, 7.993, 0.314], [4.615, 7.993, 0.314], [0.0, 0.0, 2.206], [3.077, 0.0, 2.206], [1.538, 2.664, 2.206], [0.0, 5.329, 2.206], [4.615, 2.664, 2.206], [3.077, 5.329, 2.206], [1.538, 7.993, 2.206], [4.615, 7.993, 2.206], [3.077, 8.882, 2.831], [6.153, 8.882, 2.831], [4.615, 0.888, 2.831], [3.077, 3.553, 2.831], [1.538, 0.888, 2.831], [6.153, 3.553, 2.831], [4.615, 6.217, 2.831], [1.538, 6.217, 2.831], [3.078, 8.88, 4.724], [6.156, 8.883, 4.725], [4.613, 0.892, 4.729], [3.074, 3.556, 4.728], [1.539, 0.889, 4.724], [6.153, 3.554, 4.726], [4.616, 6.218, 4.728], [1.537, 6.217, 4.729], [4.616, 9.77, 5.336], [1.542, 9.77, 5.338], [6.156, 1.778, 5.342], [4.614, 4.442, 5.343], [3.071, 1.781, 5.346], [1.535, 4.44, 5.35], [6.154, 7.107, 5.344], [3.075, 7.103, 5.342], [4.619, 9.77, 7.235], [4.613, 4.442, 7.242], [1.549, 9.769, 7.24], [0.004, 1.776, 7.243], [3.071, 7.101, 7.247], [0.002, 7.113, 7.25], [3.068, 1.788, 7.252], [1.529, 4.439, 7.262], [4.608, 7.99, 7.844], [3.085, 0.01, 7.839], [0.01, 10.657, 7.841], [4.621, 2.662, 7.851], [6.142, 5.338, 7.86], [3.074, 5.322, 7.861], [1.543, 8.0, 7.867], [1.525, 2.667, 7.888], [4.63, 2.654, 9.746], [0.018, 10.642, 9.743], [4.596, 7.986, 9.761], [3.103, 0.022, 9.755], [6.13, 5.357, 9.776], [3.077, 5.312, 9.776], [1.55, 8.011, 9.804], [1.515, 2.676, 9.855], [4.629, 9.76, 10.304], [6.142, 7.141, 10.374], [3.098, 1.802, 10.356], [1.573, 9.811, 10.37], [1.515, 4.488, 10.384], [3.076, 7.08, 10.388], [4.62, 4.413, 10.38], [6.123, 1.74, 10.445], [4.707, 9.568, 12.633], [1.744, 10.277, 12.642], [4.811, 4.026, 12.628], [1.37, 4.985, 12.68], [6.098, 7.406, 12.689], [3.298, 1.964, 12.667], [3.076, 6.821, 12.68], [5.982, 0.964, 12.709], [0.104, 1.759, 14.786], [4.155, 5.329, 15.842], [4.148, 8.964, 15.917], [0.246, 8.94, 15.896], [0.254, 5.359, 15.897], [2.883, 0.1, 16.637], [2.901, 3.53, 16.593], [3.006, 7.131, 16.748], [4.082, 1.795, 15.544], [0.58, -0.094, 17.673], [0.609, 3.748, 17.678], [0.597, 7.146, 17.579], [4.402, 0.092, 18.488], [4.426, 3.521, 18.44], [4.443, 7.149, 18.651], [1.338, 8.861, 19.344], [1.255, 1.815, 19.109], [1.364, 5.44, 19.326], [3.719, 8.93, 20.215], [3.682, 1.813, 20.114], [3.753, 5.36, 20.177], [6.077, 8.908, 21.194], [6.063, 1.808, 21.03], [6.1, 5.381, 21.17], [2.93, 0.031, 21.781], [2.988, 3.598, 21.71], [2.963, 7.143, 21.913], [0.631, 0.054, 22.882], [0.729, 3.552, 22.799], [0.678, 7.173, 22.959], [4.389, 0.019, 23.629], [4.474, 3.593, 23.546], [4.416, 7.183, 23.733]]}, "structure_relaxed_in_r2scan": {"lattice_angstrom": [[6.153, 0.0, 0.0], [0.0, 10.658, 0.0], [-0.88, 2.655, 41.82]], "species": ["Cu", "Se", "Se", "Se", "Cu", "Cu", "Se", "Se", "Cu", "Se", "Se", "Se", "Se", "Si", "Si", "Si", "Si", "Si", "Si", "Si", "C", "C", "C", "C", "C", "C", "C", "C", "Si", "Si", "Si", "Si", "Si", "Si", "Si", "Si", "C", "C", "C", "C", "C", "C", "C", "C", "Si", "Si", "Si", "Si", "Si", "Si", "Si", "Si", "C", "C", "C", "C", "C", "C", "C", "C", "Si", "Si", "Si", "Si", "Si", "Si", "Si", "Si", "C", "C", "C", "C", "C", "C", "C", "C", "Si", "Si", "Si", "Si", "Si", "Si", "Si", "Si", "C", "C", "C", "C", "C", "C", "C", "C", "Si", "Si", "Si", "Si", "Si", "Si", "Si", "Si", "C", "C", "C", "C", "C", "C", "C", "C", "Si", "Si", "Si", "Si", "Si", "Si", "Si", "Si", "C", "C", "C", "C", "C", "C", "C", "C", "Si", "Si", "Si", "Si", "Si", "Si", "Si", "Si", "C", "C", "C", "C", "C", "C", "C", "C", "Si", "Si", "Si", "Si", "Si", "Si", "Si", "Si", "C", "C", "C", "C", "C", "C", "C", "C", "Si", "Si", "Si", "Si", "Si", "Si", "Si", "Si", "Se", "Se", "Se", "Se", "Se", "Se", "Se", "Si", "Se", "Cu", "Cu", "Se", "Se", "Se", "Se", "Se", "Cu", "Cu", "Cu", "Cu", "Se", "Se", "Se", "Se", "Se", "Se", "Cu", "Cu", "Cu", "Se", "Se", "Se", "Se", "Se", "Se", "Cu", "Cu", "Cu", "Se", "Se", "Se"], "cartesian_positions_angstrom": [[4.167, 9.867, -17.276], [2.262, 2.688, -17.276], [1.894, 9.831, -17.237], [2.083, 6.347, -17.106], [4.492, 6.339, -16.634], [4.656, 2.664, -16.745], [0.624, 2.447, -15.511], [0.386, 6.49, -15.381], [0.772, 0.067, -15.365], [5.382, 9.816, -13.748], [3.305, 6.787, -13.557], [2.546, 10.654, -13.523], [4.362, 3.05, -13.481], [5.12, 1.105, -12.361], [2.529, 8.642, -12.336], [5.138, 6.413, -12.224], [0.217, 8.408, -12.203], [2.504, 3.375, -12.154], [1.32, 1.354, -12.155], [0.733, 4.899, -11.836], [3.026, 8.848, -10.503], [4.642, 0.904, -10.497], [4.613, 6.227, -10.396], [0.062, 3.651, -10.362], [1.464, 6.099, -10.364], [6.153, 8.851, -10.374], [3.056, 3.541, -10.328], [1.538, 0.9, -10.337], [4.597, 9.752, -9.884], [3.025, 7.052, -9.86], [4.62, 4.449, -9.792], [0.01, 1.836, -9.783], [1.517, 9.775, -9.784], [3.098, 1.761, -9.773], [6.142, 7.072, -9.701], [1.566, 4.417, -9.569], [4.598, 9.768, -7.949], [3.054, 7.097, -7.923], [6.146, 1.794, -7.884], [1.538, 9.766, -7.892], [4.608, 4.445, -7.874], [3.094, 1.765, -7.873], [6.146, 7.099, -7.837], [1.549, 4.431, -7.747], [6.14, -0.001, -7.282], [4.593, 7.998, -7.275], [3.078, 10.651, -7.259], [1.536, 7.994, -7.248], [4.614, 2.672, -7.237], [3.09, 5.342, -7.216], [1.547, 2.641, -7.215], [6.139, 5.325, -7.206], [-0.008, -0.002, -5.369], [3.077, -0.002, -5.356], [1.54, 2.653, -5.33], [-0.006, 5.33, -5.324], [4.614, 2.669, -5.34], [3.083, 5.34, -5.328], [1.538, 7.995, -5.349], [4.605, 8.0, -5.364], [4.611, 9.769, -4.73], [1.535, 9.77, -4.731], [6.15, 1.771, -4.723], [4.614, 4.442, -4.711], [3.08, 1.77, -4.72], [1.54, 4.44, -4.72], [6.147, 7.111, -4.726], [3.075, 7.113, -4.719], [4.615, 9.77, -2.831], [1.538, 9.77, -2.831], [6.153, 1.776, -2.831], [4.615, 4.441, -2.831], [3.077, 1.776, -2.831], [1.538, 4.441, -2.831], [6.153, 7.105, -2.831], [3.077, 7.105, -2.831], [3.077, 8.882, -2.204], [6.153, 8.882, -2.204], [4.615, 0.888, -2.204], [3.077, 3.553, -2.204], [1.538, 0.888, -2.204], [6.153, 3.553, -2.204], [4.615, 6.217, -2.204], [1.538, 6.217, -2.204], [3.077, 8.882, -0.317], [6.153, 8.882, -0.317], [4.615, 0.888, -0.317], [3.077, 3.553, -0.317], [1.538, 0.888, -0.317], [6.153, 3.553, -0.317], [4.615, 6.217, -0.317], [1.538, 6.217, -0.317], [0.0, 0.0, 0.314], [3.077, 0.0, 0.314], [1.538, 2.664, 0.314], [0.0, 5.329, 0.314], [4.615, 2.664, 0.314], [3.077, 5.329, 0.314], [1.538, 7.993, 0.314], [4.615, 7.993, 0.314], [0.0, 0.0, 2.206], [3.077, 0.0, 2.206], [1.538, 2.664, 2.206], [0.0, 5.329, 2.206], [4.615, 2.664, 2.206], [3.077, 5.329, 2.206], [1.538, 7.993, 2.206], [4.615, 7.993, 2.206], [3.077, 8.882, 2.831], [6.153, 8.882, 2.831], [4.615, 0.888, 2.831], [3.077, 3.553, 2.831], [1.538, 0.888, 2.831], [6.153, 3.553, 2.831], [4.615, 6.217, 2.831], [1.538, 6.217, 2.831], [3.08, 8.879, 4.72], [6.156, 8.881, 4.722], [4.614, 0.891, 4.726], [3.075, 3.556, 4.724], [1.539, 0.887, 4.72], [6.154, 3.552, 4.722], [4.617, 6.218, 4.724], [1.538, 6.215, 4.725], [4.618, 9.77, 5.339], [1.544, 9.769, 5.34], [6.158, 1.778, 5.344], [4.616, 4.442, 5.343], [3.072, 1.782, 5.346], [1.535, 4.44, 5.351], [6.157, 7.107, 5.346], [3.076, 7.104, 5.344], [4.623, 9.77, 7.229], [4.617, 4.44, 7.233], [1.552, 9.77, 7.234], [0.009, 1.774, 7.236], [3.076, 7.1, 7.236], [0.005, 7.112, 7.242], [3.07, 1.787, 7.243], [1.53, 4.441, 7.252], [4.612, 7.992, 7.852], [3.09, 0.011, 7.847], [0.013, 10.657, 7.853], [4.625, 2.66, 7.854], [6.143, 5.339, 7.87], [3.077, 5.321, 7.862], [1.549, 7.999, 7.872], [1.528, 2.671, 7.896], [4.634, 2.656, 9.731], [0.022, 10.647, 9.742], [4.602, 7.995, 9.752], [3.107, 0.025, 9.748], [6.133, 5.358, 9.778], [3.078, 5.315, 9.754], [1.559, 8.005, 9.791], [1.522, 2.679, 9.847], [4.635, 9.764, 10.319], [6.145, 7.145, 10.391], [3.103, 1.804, 10.361], [1.575, 9.803, 10.374], [1.525, 4.494, 10.404], [3.088, 7.076, 10.395], [4.616, 4.41, 10.382], [6.129, 1.748, 10.465], [4.711, 9.578, 12.659], [1.756, 10.228, 12.647], [4.804, 3.986, 12.622], [1.409, 5.038, 12.688], [6.106, 7.462, 12.688], [3.338, 1.93, 12.664], [3.164, 6.783, 12.672], [6.015, 0.956, 12.744], [0.163, 1.815, 14.776], [4.144, 5.316, 16.002], [4.16, 8.978, 16.026], [0.251, 8.873, 15.901], [0.241, 5.412, 15.906], [2.849, 0.112, 16.614], [2.859, 3.501, 16.58], [3.004, 7.146, 16.848], [4.187, 1.789, 15.657], [0.589, -0.125, 17.692], [0.601, 3.762, 17.691], [0.588, 7.139, 17.626], [4.388, 0.087, 18.475], [4.399, 3.509, 18.44], [4.457, 7.148, 18.75], [1.328, 8.854, 19.373], [1.224, 1.812, 19.128], [1.35, 5.444, 19.362], [3.742, 8.944, 20.236], [3.635, 1.8, 20.108], [3.774, 5.331, 20.198], [6.093, 8.919, 21.27], [6.044, 1.81, 21.078], [6.095, 5.379, 21.24], [2.924, 0.03, 21.752], [2.976, 3.604, 21.7], [2.955, 7.151, 21.92], [0.593, 0.08, 22.896], [0.691, 3.545, 22.832], [0.664, 7.177, 22.998], [4.344, 0.014, 23.627], [4.434, 3.602, 23.562], [4.37, 7.211, 23.775]]}}], "notes_on_the_results": {"notes": ["at electron barriers under 0.04 eV the Fermi level is inside r²SCAN's own conduction band, whose electrons may hold the barrier up", "the search could add or remove atoms at the chemical potentials given, as if from a reservoir, and the interface energy includes what that gained; had the two crystals been their only source, with pure elements left over, the same cells would give 1.56 J/m², or less if those elements reacted in turn"]}, "run_times": ["structure search with the learned potential PET-MAD, 2 runs (92 to 205 atoms): 546 to 1,009 s each on 16 vCPUs (AMD EPYC).", "r²SCAN relaxation in our DFT code, 2 runs (92 to 205 atoms): 132 to 325 s each on 16 vCPUs (Intel Xeon).", "r²SCAN single point in our DFT code (92 atoms): 244 s on 16 vCPUs (Intel Xeon).", "r²SCAN single point in our DFT code (205 atoms): 459 s on 16 vCPUs (Intel Xeon)."]}